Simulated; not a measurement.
{"formula": "HgCrPuO6", "space_group": "P2_1/c", "property": "band gap", "method": {"name": "HSE06, without phonons or spin–orbit coupling", "program": "dft", "known_error": "We have no test on such magnets, and in our tests on four magnetic dioxides of actinides HSE06 missed the measured gap by 0.3 eV on average."}, "notes": ["Whether the gap is direct is judged in the zone of the magnetic cell, which is twice as large as the crystal's primitive cell and folds its bands.", "Excitations within a partly filled d shell can absorb light far below this gap.", "Spin–orbit coupling, which is left out, splits a partly filled f shell, and may change this gap markedly.", "The remaining notes are on the crystal's structure and ground state.", "A partly filled 5f shell has several states in r²SCAN, and a calculation can end in one that is up to 0.1 eV per atom above the lowest, with another gap and another ranking of the magnetic orders. An order of the 5f electrons can distort a crystal far more here than it really does: in our tests it strained a cubic one by 3.5%.", "r²SCAN puts the filled 5f levels of plutonium too high and the empty ones too low, so the real gap may be much wider than r²SCAN's, as it was by 1.5 to 2 eV in our tests of three dioxides.", "r²SCAN can choose the wrong magnetic order, or give one to a crystal that really has none."], "caution": "The crystal's structure or ground state is in some doubt; see the notes after the results.", "values": {"band_gap_eV": 2.59, "gap_type": "direct", "least_direct_gap_eV": 2.59, "band_gap_with_spin_orbit_eV": null}, "structure": {"cell": {"a": 5.202, "b": 10.056, "c": 9.983, "beta": 103.13}, "sites": [["Hg", "4e", 0.2175, 0.1837, 0.0129], ["Cr", "4e", 0.3157, 0.6744, 0.7158], ["Pu", "4e", 0.1858, 0.5212, 0.1892], ["O", "4e", 0.0059, 0.079, 0.852], ["O", "4e", 0.1546, 0.0236, 0.4162], ["O", "4e", 0.1567, 0.7154, 0.3023], ["O", "4e", 0.359, 0.7297, 0.0943], ["O", "4e", 0.3754, 0.1814, 0.6565], ["O", "4e", 0.467, 0.0031, 0.19]], "relaxed_in": "r²SCAN", "starting_structure": "a calculated one from the Alexandria database"}, "ground_state": {"method": "r²SCAN", "program": "dft", "energy_above_hull_meV_per_atom": 149, "band_gap_eV": 0.74, "band_gap_with_spin_orbit_eV": 0.74, "magnetic_order": "antiferromagnetic", "kind_of_order_is_decided_in_this_method": false}, "notes_on_the_results": {"notes": ["HSE06 with spin–orbit coupling isn't set up here for magnets. The change that the coupling makes in r²SCAN would leave a gap of 2.59 eV, but what it does to this partly filled shell there needn't hold in HSE06.", "The remaining notes are on the crystal's structure and ground state.", "The crystal's relaxation began in space group P-31c with 18 atoms in the primitive cell, and didn't keep that symmetry.", "The ground state's moments on plutonium are the spins alone, without the orbital moments that spin–orbit coupling brings. The real moments on plutonium, and their order, may be quite different, or they may vanish.", "The magnetic order is undecided, since a start with parallel spins from this structure ends lower.", "Against the structure on which the magnetic orders were first compared, the lowest one's relaxation strains the crystal by up to 17.2% and shifts atoms by up to 1.11 Å.", "Relaxed from the crystal's structure, a start with parallel spins ends as low or lower, so the magnetic order is in doubt.", "The magnetic order is in doubt, since the runs that ranked the orders may have filled the orbitals differently.", "The ground state's band edges weren't searched for again with spin–orbit coupling, so its gap with that may be too wide."]}, "run_times": {"this_property": ["HSE06 single point with band energies, 2 runs (72 atoms, 4 k-points, bands at 1 k-point, spin-polarised): 37 to 50 min each on 32 vCPUs (Intel Xeon).", "PBEsol+U single point, 2 runs (72 atoms, 4 k-points, spin-polarised): 3.9 to 5.8 min each on 4 vCPUs (Intel Xeon).", "PBEsol+U search for the lowest filling of the orbitals (72 atoms, 4 k-points, spin-polarised, light settings): 7.8 min on 16 vCPUs (Intel Xeon).", "Together these used 49 vCPU-hours."]}}